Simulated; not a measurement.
{"formula": "Sc4In", "space_group": "I4/m", "property": "Bader charges", "method": {"name": "r²SCAN, with Bader's analysis of the density", "program": "our DFT code", "known_error": "In our tests on over 100 crystals, our DFT code's and VASP's mean charges of an element differed by 0.01 e in the median, and by about 0.3 e at most, in perchlorates, where our DFT code's match a calculation with all the electrons."}, "notes": ["A Bader charge is not an oxidation state: in a salt it's usually smaller, and in an alloy it also counts how the atoms share the space.", "Our own script averages the atoms' charges, and gives any maximum of the density on a bond between two like atoms of a non-metal or metalloid to those atoms.", "Electrons between the atoms, as in an electride, count as an atom's unless the density has a maximum there.", "The remaining notes are on the crystal's structure and ground state.", "r²SCAN can give a metal moments that are too large, or that the real one lacks, and can choose the wrong order."], "values": {"mean_charges_e": {"Sc": 0.65, "In": -2.27}, "mean_basin_volumes_Å3": {"Sc": 19.0, "In": 39.6}, "electrons_outside_the_atoms_per_formula_unit": 0.34}, "structure": {"cell": {"a": 7.25, "c": 4.502}, "sites": [["Sc", "8h", 0.1999, 0.3928, 0], ["In", "2a", 0, 0, 0]], "relaxed_in": "r²SCAN", "starting_structure": "a calculated one from the Alexandria database"}, "ground_state": {"method": "r²SCAN", "program": "our DFT code", "energy_above_hull_meV_per_atom": 84, "magnetic_order": "ferromagnetic"}, "notes_on_the_results": {"notes": ["The density has maxima away from the nuclei, whose 0.34 electrons per formula unit belong to no atom.", "The basins leave out 2% of the cell, where the density is under 0.001 electrons per bohr³ or belongs to no atom."]}, "run_times": {"this_property": ["Our DFT code, r²SCAN single point with Bader charges (5 atoms, 768 k-points, spin-polarised): 49 s on 4 vCPUs (AMD EPYC)."]}}